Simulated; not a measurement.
{"formula": "Li3Pm2DySe6", "space_group": "C2/m", "property": "band gap", "method": {"name": "HSE06, without phonons or spin–orbit coupling", "program": "our DFT code", "known_error": "In our tests on six semiconductors with 4f electrons in the core, HSE06's gap was narrower than the measured one, mostly an edge of absorption, by 0.35 eV on average and by up to 0.6."}, "notes": ["Real 4f levels can lie within the gap, and absorb light below it.", "Coordinates of k are in the reciprocal axes of the conventional cell.", "The remaining notes are on the crystal's structure and ground state.", "Pm and Dy are calculated as trivalent, with their 4f electrons held in the core, so those moments and levels are left out. Their PAW files are pslibrary's, regenerated with an added f projector that was set by agreement with VASP."], "values": {"band_gap_eV": 2.21, "gap_type": "indirect", "valence_top_at": "Γ", "conduction_bottom_at": "zone-boundary point k = (0, 1, 0)", "least_direct_gap_eV": 2.77, "least_direct_gap_at": "zone-boundary point k = (0.5, 0.5, −0.5)"}, "structure": {"cell": {"a": 7.157, "b": 12.4, "c": 6.935, "beta": 110.07}, "sites": [["Li", "2a", 0, 0, 0], ["Li", "4g", 0, 0.3365, 0], ["Pm", "4h", 0, 0.1669, 0.5], ["Dy", "2d", 0, 0.5, 0.5], ["Se", "4i", 0.2579, 0, 0.7537], ["Se", "8j", 0.2481, 0.3369, 0.7552]], "relaxed_in": "r²SCAN", "starting_structure": "a calculated one from the Alexandria database"}, "ground_state": {"method": "r²SCAN", "program": "our DFT code", "energy_above_hull_meV_per_atom": 2, "band_gap_eV": 1.82, "magnetic_order_without_4f_moments": "none"}, "run_times": {"this_property": ["Our DFT code, HSE06 single point with band energies (12 atoms, 36 k-points, bands at 3 k-points): 2.3 min on 16 vCPUs (Intel Xeon)."]}}